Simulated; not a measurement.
{"formula": "FeAu4", "space_group": "I4/mmm", "property": "Bader charges", "method": {"name": "r²SCAN, with Bader's analysis of the density", "program": "our DFT code", "known_error": "In our tests on over 100 crystals, our DFT code's and VASP's mean charges of an element differed by 0.01 e in the median, and by about 0.3 e at most, in perchlorates, where our DFT code's match a calculation with all the electrons."}, "notes": ["Sites are numbered by element in the order of the structure's list, and are given only where an element's atoms differ by 0.05 e or more.", "A Bader charge is not an oxidation state: in a salt it's usually smaller, and in an alloy it also counts how the atoms share the space.", "Our own script averages the atoms' charges, and gives any maximum of the density on a bond between two like atoms of a non-metal or metalloid to those atoms.", "Electrons between the atoms, as in an electride, count as an atom's unless the density has a maximum there.", "The values leave out spin–orbit coupling.", "The remaining notes are on the crystal's structure and ground state.", "r²SCAN puts the magnetic metals Cr, Fe and Co too low in energy beside many of their compounds, so one that has been made can seem unstable, most of all where that element is among its competing phases.", "r²SCAN can give a metal moments that are too large, or that the real one lacks, and can choose the wrong order."], "values": {"mean_charges_e": {"Fe": 0.79, "Au": -0.2}, "charges_of_unlike_sites_e": {"Au1": -0.03, "Au2": -0.36}, "mean_basin_volumes_Å3": {"Fe": 10.9, "Au": 18.0}}, "structure": {"cell": {"a": 2.872, "c": 20.126}, "sites": [["Fe", "2a", 0, 0, 0], ["Au", "4e", 0, 0, 0.1975], ["Au", "4e", 0, 0, 0.4096]], "relaxed_in": "r²SCAN", "starting_structure": "a calculated one from the Alexandria database"}, "ground_state": {"method": "r²SCAN", "program": "our DFT code", "energy_above_hull_meV_per_atom": 31, "magnetic_order": "ferromagnetic"}, "run_times": {"this_property": ["Our DFT code, r²SCAN single point with Bader charges (5 atoms, 1,152 k-points, spin-polarised): 51 s on 4 vCPUs (AMD EPYC)."]}}